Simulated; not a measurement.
{"formula": "CsRbBe2As2", "space_group": "Cm", "property": "relaxed structure and formation energy", "method": {"name": "r²SCAN+rVV10", "program": "dft"}, "notes": ["A learned potential took the relaxation's first steps, and DFT finished it. No distortion of lower symmetry was looked for, except any that an order of spins or orbitals brings, so the crystal may be unstable against one.", "The hull is built from a list of measured and predicted phases of these elements, in the same method. Most of those were relaxed by a learned potential and then loosely by DFT, which in a few left the potential's cell as it was.", "A label such as Be1 counts that element's sites, in the structure's order.", "The formation energy is relative to bcc Cs, bcc Rb, hcp Be and grey As.", "Our list of phases has no other structure of this formula, so none was compared.", "The gap in r²SCAN+rVV10 is typically 20 to 30% too narrow, by our tests."], "values": {"formation_energy_eV_per_atom": -0.568, "energy_above_hull_meV_per_atom": 6, "cohesive_energy_eV_per_atom": 3.15, "band_gap_eV": 1.92, "gap_is_direct": true, "least_direct_gap_eV": 1.92, "density_g_per_cm3": 3.91, "volume_Å3_per_atom": 27.36, "magnetic_order": "none", "dimensions_of_bonding": 3, "is_polar": true, "nearest_neighbours_Å": {"Be–As": 2.21, "Cs–Be": 3.42, "Rb–Be": 3.44}, "neighbours": {"Cs": "5 Be (1 at 3.42 and 4 at 3.85 to 4.06 Å), 7 As at 3.62 to 4.00 Å, 2 Cs at 3.85 Å and 2 Rb at 3.94 and 4.08 Å", "Rb": "5 Be at 3.44 to 4.05 Å, 7 As at 3.61 to 4.03 Å, 2 Rb at 3.85 Å and 2 Cs at 3.94 and 4.08 Å", "Be1": "3 As (2 at 2.21 and 1 at 2.24 Å), 4 Be (2 at 2.25 and 2 at 3.85 Å), 2 Rb at 3.44 and 3.84 Å and 2 Cs at 3.89 Å", "Be2": "3 As (2 at 2.21 and 1 at 2.24 Å), 4 Be (2 at 2.25 and 2 at 3.85 Å), 2 Cs at 3.42 and 3.85 Å and 2 Rb at 3.91 Å", "As1": "3 Be (2 at 2.21 and 1 at 2.24 Å), 3 Rb (2 at 3.61 and 1 at 3.97 Å) and 4 Cs (2 at 3.64 and 2 at 4.00 Å)", "As2": "3 Be (2 at 2.21 and 1 at 2.24 Å), 4 Rb (2 at 3.62 and 2 at 4.03 Å) and 3 Cs (2 at 3.62 and 1 at 3.94 Å)"}, "lowest_mixture_of_other_formulas": [{"formula": "CsBeAs", "space_group": "C2/m", "share_of_atoms": 0.5, "formation_energy_eV_per_atom": -0.59, "structure_is_from": "OQMD"}, {"formula": "RbBeAs", "space_group": "C2/m", "share_of_atoms": 0.5, "formation_energy_eV_per_atom": -0.556, "structure_is_from": "OQMD"}], "energy_above_that_mixture_meV_per_atom": 6}, "structure": {"cell": {"a": 13.736, "b": 3.85, "c": 6.463, "beta": 106.12}, "sites": [["Cs", "2a", 0, 0, 0], ["Rb", "2a", 0.1801, 0, 0.6195], ["Be", "2a", 0.3067, 0, 0.2298], ["Be", "2a", 0.8741, 0, 0.3879], ["As", "2a", 0.4491, 0, 0.5029], ["As", "2a", 0.7323, 0, 0.1129]], "relaxed_in": "r²SCAN+rVV10", "before_relaxation": {"source": "a calculated one from the Open Quantum Materials Database", "space_group": "Cm", "cell": {"a": 13.952, "b": 3.881, "c": 6.613, "beta": 106.3}, "sites": [["Cs", "2a", 0, 0, 0], ["Rb", "2a", 0.1837, 0, 0.623], ["Be", "2a", 0.3081, 0, 0.2371], ["Be", "2a", 0.8756, 0, 0.386], ["As", "2a", 0.4502, 0, 0.5044], ["As", "2a", 0.7337, 0, 0.1177]]}}, "notes_on_the_results": {"notes": ["Through its 3 As, each Be shares edges with 2 Be, and corners with 2 Be (Be–As–Be 121°). That count leaves out Cs and Rb.", "No moments survive from a start with parallel spins.", "The band gap is direct, at Γ. The conduction bands are as low at a point near k = (0.3, 0.5, 0.16), to within 0.01 eV. Here k is in the reciprocal axes of the conventional cell."], "on_the_method": {"known_error": "On compounds with a large volume per atom in our tests, it missed measured formation enthalpies by 0.06 eV per atom and volumes by 1.7% on average. Its competing phases and elements may have used any of our builds. Put on one zero, their energies agreed within 0.13 meV per atom in nine of ten, but about one magnetic run in fifty ended in another state."}}, "run_times": {"relaxation_and_ground_state": ["The learned potential PET-MAD, first guess at the structure, which DFT may not use (6 atoms): 13 s on 4 vCPUs (AMD EPYC).", "r²SCAN+rVV10 single point, 2 runs (6 atoms): 16 s (72 k-points, spin-polarised) and 22 s (240 k-points) on 4 vCPUs (Intel Xeon).", "r²SCAN+rVV10 relaxation (6 atoms, 72 k-points, 5 steps): 23 s on 4 vCPUs (Intel Xeon).", "r²SCAN+rVV10 single point with band energies, 3 runs (6 atoms, 72 k-points): from 14 s (bands at 27 k-points) to 26 s (bands at 132 k-points) on 4 vCPUs (Intel Xeon), summing to 54 s.", "Together these used 8.5 vCPU-minutes."]}}